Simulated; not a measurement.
{"formula": "Sn2SiS4", "space_group": "P2_1/c", "property": "orbital make-up of the electronic states", "method": {"name": "r²SCAN+rVV10, with Löwdin's projections of the states", "program": "our DFT code", "known_error": "In our tests on 61 crystals, our DFT code and VASP agreed within 0.05 eV on a centre and 1 point on a share nine times in ten, but another choice of orbitals often changes a share by 10 to 60% of itself, and typically moves a centre by 0.1 eV, or by 0.3 for an early metal's d and 0.7 for a metal's p."}, "notes": ["Our DFT code projects the states on free atoms' orbitals, made orthogonal by Löwdin's method, and our own script averages over energy, so counts and shares are approximate.", "A shell's centre is the mean energy of the middle 80% of its filled states, over all its element's atoms, and its marks are the means around their 10% and 90% points. Its count includes its share of the bonds, so a formally empty shell has one too.", "Energies are from the valence-band top, and states are counted down to −17 eV. A shell may have gaps between its marks, so its centre is a mean and needn't be a level. Weight in a distant band can pull a mark far out, and the centre too.", "The shares of the highest filled and the lowest empty state are means over any states that are degenerate with them. Those within 0.3 eV can differ, since a flatter band nearby can outweigh that state.", "The rest of the states lies in shells that aren't named, such as most elements' outer s, or in no orbital, as between the atoms.", "These states are calculated without spin–orbit coupling, which would split Sn 5p.", "The remaining notes are on the crystal's structure and ground state.", "The gap in r²SCAN+rVV10 is typically 20 to 30% too narrow, by our tests."], "structure": {"cell": {"a": 8.238, "b": 8.309, "c": 11.225, "beta": 117.19}, "sites": [["Sn", "4e", 0.0059, 0.2409, 0.3932], ["Sn", "4e", 0.4503, 0.1519, 0.6955], ["Si", "4e", 0.2946, 0.7152, 0.48], ["S", "4e", 0.0652, 0.6313, 0.9139], ["S", "4e", 0.2469, 0.5364, 0.599], ["S", "4e", 0.3037, 0.6199, 0.3058], ["S", "4e", 0.4516, 0.1792, 0.3961]], "relaxed_in": "r²SCAN+rVV10", "starting_structure": "a calculated one from the Materials Project"}, "values": {"filled_shells": {"Sn 5s": {"electrons_per_atom": 1.9, "centre_eV": -4.97, "lower_mark_eV": -8.2, "upper_mark_eV": -0.5}, "Sn 5p": {"electrons_per_atom": 1.6, "centre_eV": null, "lower_mark_eV": null, "upper_mark_eV": -0.9}, "Si 3p": {"electrons_per_atom": 2.2, "centre_eV": null, "lower_mark_eV": null, "upper_mark_eV": -2.9}, "S 3p": {"electrons_per_atom": 4.6, "centre_eV": -2.66, "lower_mark_eV": -6.1, "upper_mark_eV": -0.7}}, "shares_within_0.3_eV_of_the_valence_band_top_percent": {"S 3p": 65, "Sn 5s": 22, "Sn 5p": 9, "Si 3p": 1, "the rest": 3}, "shares_within_0.3_eV_of_the_conduction_band_bottom_percent": {"Sn 5p": 59, "S 3p": 12, "Si 3p": 7, "Sn 5s": 3, "the rest": 19}, "shares_of_the_highest_filled_state_percent": {"S 3p": 58, "Sn 5s": 26, "Sn 5p": 13, "Si 3p": 1, "the rest": 2}, "shares_of_the_lowest_empty_state_percent": {"Sn 5p": 63, "S 3p": 8, "Si 3p": 8, "Sn 5s": 3, "the rest": 18}}, "ground_state": {"method": "r²SCAN+rVV10", "program": "our DFT code", "energy_above_hull_meV_per_atom": 6, "magnetic_order": "none"}, "notes_on_the_results": {"notes": ["Part of Sn 5p lies far down, among the s bands, which pull its lower mark down to −12.3 eV, and can pull its centre too, which comes out at −3.72 eV, so neither is given as a value.", "Part of Si 3p lies far down, among the s bands, which pull its lower mark down to −13.0 eV, and can pull its centre too, which comes out at −7.15 eV, so neither is given as a value."]}, "run_times": {"this_property": ["Our DFT code, r²SCAN+rVV10 single point with density of states (28 atoms, 36 k-points, 294-point k-mesh for the density of states): 64 s on 16 vCPUs (AMD EPYC)."]}}